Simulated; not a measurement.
{"title": "On MnCl₂(10-14), one Mn atom takes 1 PMe₃", "sort": "ligand addition", "process": "A model of a step in thermal atomic layer etching. Materials and reagents are varied systematically, so this pair needn't be a known or workable etch.", "surface": "MnCl₂(10-14). The reacting atom is one of the top Mn atoms, chosen for its low coordination. It starts with 5 Cl as neighbours, of which no Cl is terminal.", "notation": "Each energy is that of its equation's right side less the left, so it's negative where energy is released. What isn't in square brackets is a gas. PMe₃ is trimethylphosphine.", "series": [{"series": "On chlorides, heavier halides and chlorinated surfaces, a metal atom takes 1 PMe₃", "what_changes": "the surface", "here": "MnCl₂(10-14)"}, {"series": "On the (10-14) face of a dichloride of the CdCl₂ type, a metal atom takes 1 PMe₃", "what_changes": "the compound", "here": "MnCl₂"}, {"series": "On MnCl₂(10-14), one Mn atom takes 1 of a neutral base", "what_changes": "the ligand", "here": "PMe₃"}, {"series": "On MnCl₂(10-14), one Mn atom takes one PMe₃ after another", "what_changes": "their number", "here": 1}], "method": {"slab": "The slab was cut from the crystal, at r²SCAN+rVV10's lattice, as a stoichiometric and nonpolar one whose ending the learned potential PET-MAD chose. Both its sides were relaxed in r²SCAN+rVV10 before its lowest atoms were held. Its ions start in high spin, all parallel. The searches for lower electronic states keep that order, and no Hubbard U is used. For this record DFT relaxed all but the 18 held atoms of the slab's 72 (Mn₂₄Cl₄₈), in a periodic cell of 13.15 by 13.15 Å at 66° (1.58 nm²) that is 27.5 Å high.", "dft": "Plane-wave PAW DFT in our DFT code, with a cutoff of 570 eV (around which the plane waves fade out), the Γ point alone, Gaussian smearing of 0.02 eV and a dipole correction. Each gas is one molecule in a box, at the same cutoff. Structures were converged on r²SCAN+rVV10's own forces, to 0.03 eV/Å unless a doubt says otherwise, by our optimiser, in which a learned potential only chooses the next point. Each energy is then a single point with a search for lower electronic states, magnetic ones included. The values in HSE06-D3(BJ), rev-vdW-DF2, RPBE and ωB97M-V are such single points on r²SCAN+rVV10's structures, and not those methods' own minima or saddles. RPBE has no dispersion term, so can put a state that dispersion binds, as it does a large adsorbed molecule, far too high.", "search": "Each changed surface was searched with the potential PET-MAD-S 1.6, learned from r²SCAN without spin, with D3(BJ) added, in 144 to 480 relaxations from random starts, short hot dynamics, ligands placed anew and hops of anions. That potential was shown Mg in place of Mn. The lowest forms were then annealed and ranked again by a second learned potential, for further starts. Only forms in which every ligand is whole and bonded to the reacting atom, and no other metal atom has moved by over 1.6 Å, were counted. Those counts include a deeper search, from new starts and with more moves of anions, for the surface without its Mn atom and 2 Cl. The vacancy was also searched without the limit on moves, which gained 0.1 eV at most. Molecules' shapes and spins were searched with the learned potential OrbMol-v2. DFT relaxed the lowest one or few of each, and its own lowest is given. A lower form may exist.", "crystal": "The bulk crystal is MnCl₂ in the space group R-3m, relaxed in r²SCAN+rVV10, with a 7×7×7 mesh of k-points. It starts as a ferromagnet, and its largest moment in μB ends at 4.6 in HSE06-D3(BJ), 4.6 in RPBE, 4.5 in rev-vdW-DF2, 4.6 in r²SCAN+rVV10 and 4.6 in ωB97M-V."}, "known_errors": ["This sort of step hasn't been checked against measurements on surfaces.", "A search with twice the effort and another seed led DFT to a form of one of the changed surfaces over 0.1 eV lower in 11 of 46 repeated cases (by up to 1.33 eV). Those repeats were made without any deeper search. On halides, slabs with 1.5 to 2.1 times the atoms changed 12 cases' energies by 0.076 eV on average (2.1% of their mean size), and by at most 0.22. VASP, on the same structures and where it found the same total moments, changed 26 cases' energies by 0.035 eV on average (1.3% of their mean size), and by at most 0.18. A finer k-mesh changed 24 cases' energies by 0.007 eV on average (0.2% of their mean size), and by at most 0.08.", "With two or more ligands on the atom, one search alone can miss a far lower form. ", "Molecules and crystals passed our check of the changes between like cases, against measured or tabulated enthalpies, which include the vibrations that these energies lack. r²SCAN+rVV10's mean errors, with their shares of the enthalpies' mean size, were 0.17 eV (5%) for 19 sublimations of halides, 0.10 eV (9%) for 13 gaseous dimers and adducts, 0.31 eV (33%) for 9 gas reactions that each exchange two to four F for Cl (half of it from InF₃ alone) and 0.33 eV (35%) for 4 reactions that form gaseous acetylacetonates. In the first two groups its values mostly lie above the enthalpies. On r²SCAN+rVV10's structures the four shares were 4, 8, 50 and 52% in HSE06-D3(BJ); 11, 10, 39 and 46% in rev-vdW-DF2; 43, 42, 41 and 53% in RPBE; 4, 5, 35 and 24% in ωB97M-V.", "Energies are electronic ones, extrapolated to no smearing, with no zero-point, thermal or entropy terms and no spin–orbit coupling. They hold for this slab and coverage, and the slab's size wasn't varied for this case.", "These are differences between minima. No barrier was calculated, nor any decomposition of the ligands, and each gas is the one written molecule, though some would condense or form larger ones."], "values": [{"quantity": "energy to take up the last ligand", "definition": "[the starting surface] + PMe₃ → [the surface with 1 PMe₃ on its Mn atom]", "eV": {"r²SCAN+rVV10": -1.26, "HSE06-D3(BJ)": -1.33, "rev-vdW-DF2": -1.17, "RPBE": -0.51, "ωB97M-V": -1.24}, "agreement": "The 4 methods with dispersion agree on the sign, and span 0.16 eV, or 13% of r²SCAN+rVV10's value. RPBE, without dispersion, has the same sign as r²SCAN+rVV10."}, {"quantity": "energy for the atom to leave with its ligands", "definition": "[the surface with 1 PMe₃ on its Mn atom] → [the surface without its Mn atom and 2 Cl] + MnCl₂(PMe₃)", "eV": {"r²SCAN+rVV10": 2.91, "HSE06-D3(BJ)": 3.16, "rev-vdW-DF2": 2.42, "RPBE": 0.77, "ωB97M-V": 3.2}, "agreement": "The 4 methods with dispersion agree on the sign, and span 0.78 eV, or 27% of r²SCAN+rVV10's value. RPBE, without dispersion, has the same sign as r²SCAN+rVV10."}, {"quantity": "energy for the atom to leave as its plain halide", "definition": "[the starting surface] → [the surface without its Mn atom and 2 Cl] + MnCl₂", "eV": {"r²SCAN+rVV10": 2.81, "HSE06-D3(BJ)": 3.01, "rev-vdW-DF2": 2.31, "RPBE": 1.07, "ωB97M-V": 3.09}, "agreement": "The 4 methods with dispersion agree on the sign, and span 0.78 eV, or 28% of r²SCAN+rVV10's value. RPBE, without dispersion, has the same sign as r²SCAN+rVV10."}, {"quantity": "energy of the whole removal from this site", "definition": "[the starting surface] + PMe₃ → [the surface without its Mn atom and 2 Cl] + MnCl₂(PMe₃)", "eV": {"r²SCAN+rVV10": 1.65, "HSE06-D3(BJ)": 1.84, "rev-vdW-DF2": 1.25, "RPBE": 0.25, "ωB97M-V": 1.96}, "agreement": "The 4 methods with dispersion agree on the sign, and span 0.71 eV, or 43% of r²SCAN+rVV10's value. RPBE, without dispersion, has the same sign as r²SCAN+rVV10."}, {"quantity": "energy of the whole removal from the bulk crystal", "definition": "[one Mn atom's share of the bulk crystal] + PMe₃ → MnCl₂(PMe₃)", "eV": {"r²SCAN+rVV10": 1.13, "HSE06-D3(BJ)": 1.23, "rev-vdW-DF2": 0.84, "RPBE": 0.05, "ωB97M-V": 1.34}, "agreement": "The 4 methods with dispersion agree on the sign, and span 0.50 eV, or 44% of r²SCAN+rVV10's value. RPBE, without dispersion, has the same sign as r²SCAN+rVV10."}], "states": {"about": "All of these are r²SCAN+rVV10's, unless a key names another method. An atom's number is its place in the cell, and a bonded neighbour is any atom within about 1.3 times the sum of the covalent radii. Atoms' moments are Hirshfeld's. A slab's gap and edges are those of the whole thin slab at its k-points, surface states and underside included, so they aren't the material's own. Where a molecule has no bound empty level, its LUMO is a state of its box. The dipole is the whole cell's, and is positive where its positive end is on top. Numbers differ from state to state. Positions are those of the reacting atom, its ligands and their bonded neighbours, or of the atoms around a vacancy, with the vacuum along +z.", "each": [{"state": "the starting surface", "formula": "Mn₂₄Cl₄₈", "bonded_neighbours_Å": {"Mn10": "Cl62 2.41, Cl61 2.41, Cl28 2.46, Cl59 2.59, Cl60 2.59"}, "bonds_that_tie_it_to_the_surface_Å": {"Mn10": [2.41, 2.41, 2.46, 2.59, 2.59]}, "bader_charges_e": {"Mn10": 1.41}, "moments_muB": {"cell": 120.0, "Mn10": 4.63, "sizes on the other Mn": "4.61 to 4.63"}, "gap_eV": {"r²SCAN+rVV10": 2.5, "HSE06-D3(BJ)": 4.2}, "band_edges_from_the_vacuum_eV": {"r²SCAN+rVV10": {"highest_filled": -6.2, "lowest_empty": -3.71}, "HSE06-D3(BJ)": {"highest_filled": -7.09, "lowest_empty": -2.89}}, "dipole_e_Å": 0.0, "positions_Å": "Mn10 12.88 0.41 13.81; Cl28 13.06 0.14 11.37; Cl59 15.41 -0.12 13.95; Cl60 12.34 -2.12 13.95; Cl61 13.61 2.65 14.31; Cl62 10.54 0.65 14.31"}, {"state": "the surface with 1 PMe₃ on its Mn atom", "formula": "Mn₂₄PC₃H₉Cl₄₈", "other_starts_relaxed_by_dft_lie_higher_by_eV": [0.0], "bonded_neighbours_Å": {"Mn10": "Cl61 2.46, Cl62 2.46, Cl28 2.57, Cl60 2.73, Cl59 2.74, P73 2.55"}, "bonds_that_tie_it_to_the_surface_Å": {"Mn10": [2.46, 2.46, 2.57, 2.73, 2.74]}, "ligands'_bonds_to_metal_atoms_Å": ["PMe₃: P73–Mn10 2.55"], "rise_from_its_starting_place_Å": 0.35, "bader_charges_e": {"Mn10": 1.36, "P73": 1.67, "sum over the ligands": 0.16}, "moments_muB": {"cell": 120.0, "Mn10": 4.59, "sizes on the other Mn": "4.60 to 4.63"}, "gap_eV": {"r²SCAN+rVV10": 2.24, "HSE06-D3(BJ)": 3.85}, "band_edges_from_the_vacuum_eV": {"r²SCAN+rVV10": {"highest_filled": -5.13, "lowest_empty": -2.88}, "HSE06-D3(BJ)": {"highest_filled": -5.94, "lowest_empty": -2.08}}, "dipole_e_Å": 0.71, "positions_Å": "Mn10 12.94 0.31 14.16; Cl28 13.08 0.11 11.60; Cl59 15.65 -0.08 13.95; Cl60 12.22 -2.32 13.95; Cl61 13.66 2.66 14.31; Cl62 10.51 0.60 14.31; P73 13.42 -0.40 16.56; C74 11.92 -0.72 17.55; C75 14.40 -1.91 16.79; C76 14.33 0.84 17.53; H77 11.37 -1.54 17.09; H78 12.18 -0.98 18.57; H79 11.28 0.16 17.54; H80 15.38 -1.79 16.31; H81 13.90 -2.75 16.30; H82 14.54 -2.13 17.85; H83 14.45 0.52 18.57; H84 15.31 1.00 17.08; H85 13.79 1.79 17.51"}, {"state": "PMe₃", "formula": "PC₃H₉", "bader_charges_e": {"P1": 1.6}}, {"state": "the surface without its Mn atom and 2 Cl", "formula": "Mn₂₃Cl₄₆", "bonded_neighbours_Å": {"Cl27": "Mn22 2.41, Mn23 2.41", "Cl58": "Mn21 2.30, Mn22 2.53", "Cl59": "Mn14 2.30, Mn23 2.53", "Mn22": "Cl27 2.41, Cl58 2.53, Cl52 2.53, Cl57 2.61, Cl48 2.61, Cl46 2.66", "Mn23": "Cl27 2.41, Cl59 2.53, Cl52 2.53, Cl44 2.61, Cl55 2.61, Cl50 2.66", "Mn21": "Cl58 2.30, Cl63 2.35, Cl57 2.43, Cl56 2.44", "Mn14": "Cl59 2.30, Cl60 2.35, Cl44 2.43, Cl45 2.44"}, "moments_muB": {"cell": 115.0, "sizes on the other Mn": "4.60 to 4.63"}, "gap_eV": {"r²SCAN+rVV10": 2.47, "HSE06-D3(BJ)": 4.17}, "dipole_e_Å": 0.17, "positions_Å": "Mn14 9.83 -2.12 13.86; Mn21 16.43 2.19 13.86; Mn22 15.44 -0.28 11.58; Mn23 12.49 -2.21 11.58; Cl27 13.07 0.13 11.41; Cl58 15.49 0.10 14.08; Cl59 12.12 -2.10 14.08"}, {"state": "MnCl₂(PMe₃)", "formula": "MnPC₃H₉Cl₂", "bonded_neighbours_Å": {"Mn1": "Cl3 2.21, Cl2 2.23, P4 2.53"}, "bader_charges_e": {"Mn1": 1.26, "Cl2": -0.71, "Cl3": -0.71, "P4": 1.66}, "moments_muB": {"molecule": 5.0, "Mn1": 4.59, "Cl2": 0.14, "Cl3": 0.14}, "homo_lumo_gap_eV": {"r²SCAN+rVV10": 2.74, "HSE06-D3(BJ)": 4.38}, "positions_Å": "Mn1 7.46 8.19 10.14; Cl2 7.83 6.02 10.48; Cl3 6.20 9.95 10.56; P4 9.38 8.65 8.56; C5 10.98 8.18 9.31; C6 9.30 7.58 7.08; C7 9.67 10.31 7.89; H8 10.90 7.16 9.67; H9 11.19 8.83 10.16; H10 11.79 8.26 8.58; H11 10.19 7.69 6.47; H12 9.19 6.55 7.40; H13 8.42 7.85 6.49; H14 8.79 10.64 7.34; H15 10.54 10.33 7.23; H16 9.84 11.01 8.71"}, {"state": "MnCl₂", "formula": "MnCl₂", "bonded_neighbours_Å": {"Mn1": "Cl2 2.16, Cl3 2.16"}, "bader_charges_e": {"Mn1": 1.31, "Cl3": -0.66}, "moments_muB": {"molecule": 5.0, "Mn1": 4.75, "Cl2": 0.13, "Cl3": 0.13}}]}, "run_times": ["r²SCAN+rVV10 relaxation in our DFT code, with the learned potential PET-MAD choosing the steps, 5 runs (69 to 85 atoms): 179 to 1,044 s each on 16 vCPUs (AMD EPYC, Intel Xeon).", "r²SCAN+rVV10 single point in our DFT code, with a search for lower electronic states, 5 runs (69 to 85 atoms): 123 to 234 s each on 16 vCPUs (AMD EPYC).", "search for low forms with the learned potential PET-MAD and D3(BJ), 5 runs (69 to 85 atoms): 584 to 1,474 s each on 16 vCPUs (AMD EPYC, Intel Xeon).", "search for low forms with the learned potential PET-MAD and D3(BJ) (72 atoms): 858 s on 32 vCPUs (AMD EPYC).", "rev-vdW-DF2 single point in our DFT code, with a search for lower electronic states, 4 runs (69 to 85 atoms): 45 to 129 s each on 16 vCPUs (AMD EPYC, Intel Xeon).", "RPBE single point in our DFT code, with a search for lower electronic states, 4 runs (69 to 85 atoms): 33 to 125 s each on 16 vCPUs (AMD EPYC, Intel Xeon).", "HSE06-D3(BJ) single point in our DFT code, with a search for lower electronic states, 3 runs (69 to 72 atoms): 20 to 24 s each on one H200.", "ωB97M-V single point in our DFT code, with a search for lower electronic states, 2 runs (69 to 72 atoms): 53 to 66 s each on one H200.", "anneals by molecular dynamics, and relaxations with a learned potential, and not DFT, 3 runs (69 to 85 atoms): 101 to 120 s each on one shared H100.", "HSE06-D3(BJ) single point in our DFT code, with a search for lower electronic states (85 atoms): 740 s on 16 vCPUs (Intel Xeon 6975P-C).", "a run of our DFT code that needed more memory (85 atoms): 1,879 s on 16 vCPUs (Intel Xeon).", "ωB97M-V single point in our DFT code, with a search for lower electronic states, 2 runs (69 to 85 atoms): 72 to 83 s each on one H100.", "search for a molecule's low forms with the learned potential OrbMol-v2, 3 runs (3 to 16 atoms): 17 to 81 s each on 8 vCPUs (AMD EPYC).", "r²SCAN+rVV10 relaxation of a molecule in our DFT code, with the learned potential OrbMol-v2 choosing the steps, 3 runs (3 to 16 atoms): 23 to 425 s each on 16 vCPUs (AMD EPYC, Intel Xeon).", "r²SCAN+rVV10 single point of a molecule in our DFT code, with a search for lower electronic states, 2 runs (3 to 13 atoms): 38 to 61 s each on 8 vCPUs (AMD EPYC).", "rev-vdW-DF2 single point of a molecule in our DFT code, with a search for lower electronic states, 2 runs (3 to 13 atoms): 22 to 35 s each on 8 vCPUs (AMD EPYC).", "RPBE single point of a molecule in our DFT code, with a search for lower electronic states, 2 runs (3 to 13 atoms): 13 to 20 s each on 8 vCPUs (AMD EPYC).", "HSE06-D3(BJ) single point of a molecule in our DFT code, with a search for lower electronic states (13 atoms): 32 s on 8 vCPUs (AMD EPYC).", "ωB97M-V single point of a molecule in our DFT code, with a search for lower electronic states (13 atoms): 83 s on 8 vCPUs (AMD EPYC).", "r²SCAN+rVV10 single point of a molecule in our DFT code, with a search for lower electronic states (16 atoms): 98 s on 16 vCPUs (Intel Xeon 6975P-C).", "rev-vdW-DF2 single point of a molecule in our DFT code, with a search for lower electronic states (16 atoms): 34 s on 16 vCPUs (AMD EPYC).", "RPBE single point of a molecule in our DFT code, with a search for lower electronic states (16 atoms): 27 s on 16 vCPUs (AMD EPYC).", "HSE06-D3(BJ) single point of a molecule in our DFT code, with a search for lower electronic states (16 atoms): 67 s on 16 vCPUs (AMD EPYC).", "ωB97M-V single point of a molecule in our DFT code, with a search for lower electronic states (16 atoms): 372 s on 16 vCPUs (Intel Xeon 6975P-C).", "HSE06-D3(BJ) single point of a molecule in our DFT code, with a search for lower electronic states (3 atoms): 15 s on one H200.", "ωB97M-V single point of a molecule in our DFT code, with a search for lower electronic states (3 atoms): 23 s on one H200.", "r²SCAN+rVV10 single point of the bulk crystal in our DFT code, with a search for lower electronic states (3 atoms): 7 s on 16 vCPUs (AMD EPYC).", "rev-vdW-DF2 single point of the bulk crystal in our DFT code, with a search for lower electronic states (3 atoms): 6 s on 16 vCPUs (AMD EPYC).", "RPBE single point of the bulk crystal in our DFT code, with a search for lower electronic states (3 atoms): 6 s on 16 vCPUs (AMD EPYC).", "HSE06-D3(BJ) single point of the bulk crystal in our DFT code, with a search for lower electronic states (3 atoms): 14 s on one H100.", "ωB97M-V single point of the bulk crystal in our DFT code, with a search for lower electronic states (3 atoms): 23 s on one H200."]}